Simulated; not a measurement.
{"formula": "MgTi2O5", "space_group": "Cmcm", "property": "the elastic constants, and the bulk, shear and Young's moduli", "method": {"name": "small strains, starting from the crystal as relaxed in r²SCAN+D4", "program": "our DFT code", "run_in": "r²SCAN+D4", "as_run": ["Our DFT code strained the relaxed crystal, in r²SCAN+D4."], "in_general": "The cell is strained slightly along each independent direction, its atoms are relaxed, and the elastic constants are read from the stresses, in the ground state's own method and magnetic order. The moduli are Hill's means for a dense polycrystal at 0 K. They say how a perfect crystal gives at first, and nothing of when it yields or breaks. Our DFT code, VASP or ABINIT gives the forces and stresses, and our own scripts fit the constants to them. Outside our DFT code they also relax the atoms, and they correct VASP's stress for its cutoff.", "caveats": ["Real samples have Mg and Ti partly exchanged. This is the fully ordered structure."]}, "notes": ["Our DFT code strained the relaxed crystal, in r²SCAN+D4."], "structure": {"cell": {"a": 3.722, "b": 9.704, "c": 9.988}, "sites": [["Mg", "4c", 0, 0.196, 0.25], ["Ti", "8f", 0, 0.1328, 0.5672], ["O", "4c", 0, 0.7829, 0.25], ["O", "8f", 0, 0.0466, 0.1131], ["O", "8f", 0, 0.3138, 0.0623]], "relaxed_in": "r²SCAN+D4", "starting_structure": "a calculated one from the Materials Project"}, "values": {"bulk_modulus_in_GPa": 180, "shear_modulus_in_GPa": 80, "Young's_modulus_in_GPa": 209}, "notes_on_the_results": {"notes": ["Elastic constants in GPa (atoms relaxed under strains of about 1%, x along a and y in the plane of a and b): C₁₁ = 336, C₁₂ = 160, C₁₃ = 113, C₂₂ = 297, C₂₃ = 94.3, C₃₃ = 273, C₄₄ = 83.9, C₅₅ = 90.5, C₆₆ = 55.3.", "A polycrystal, by Hill's mean: bulk modulus 180 GPa, shear modulus 80.0 GPa, Young's modulus 209 GPa, Poisson's ratio 0.31.", "A scan of these strained cells with the program dftd4 found no sharp step in D4."]}, "run_times": {"this_calculation": ["Our DFT code, r²SCAN+D4 relaxation in a fixed cell for the elastic constants, 7 runs (16 atoms, 108 k-points): from 9 s (2 steps) to 71 s (6 steps) on 16 vCPUs (Intel Xeon), summing to 6.6 min.", "dftd4, D4 dispersion coefficients under strain (16 atoms): 1 s on 4 vCPUs (AMD EPYC).", "Together these used 1.8 vCPU-hours."]}}